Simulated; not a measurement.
{"formula": "Ni9Ge2Sb", "space_group": "P4/mmm", "property": "Mössbauer parameters", "of": {"nucleus": "121Sb"}, "method": {"name": "r²SCAN", "program": "dft", "known_error": "In our tests its isomer shifts missed 16 measured ones by 0.5 mm/s on average, and its quadrupole couplings missed 83 measured ones of various elements, three of them Sb's, by 10% in the median."}, "notes": ["The parameters are for atoms at rest. Velocities are for the γ ray of 37.13 keV. The coupling is eQVzz, for the ground level's tabulated quadrupole moment Q of −543 mb (Stone, IAEA, INDC(NDS)-0833, 2021).", "The isomer shift is against InSb, from the density at the nucleus by a straight line that is fitted to the measured shifts of 16 sites. In our tests that line put InSb itself at +0.47 mm/s, and not at zero. How well it ranks similar crystals hasn't been tested.", "Spin–orbit coupling is left out, which can move the gradients at and beside Sb. In our tests it moved some heavy elements' by next to nothing, and Bi's in Bi₂Se₃ by over half."], "values": {"sites": {"Sb": {"isomer_shift_mm_per_s": 2.87, "quadrupole_coupling_mm_per_s": -1.42, "Vzz_1e21_V_per_m2": 3.25, "asymmetry": 0, "Vzz_axis": "along c"}}}, "structure": {"cell": {"a": 3.595, "c": 10.708}, "sites": [["Ni", "1a", 0, 0, 0], ["Ni", "2e", 0, 0.5, 0.5], ["Ni", "2g", 0, 0, 0.3373], ["Ni", "4i", 0, 0.5, 0.1764], ["Ge", "2h", 0.5, 0.5, 0.3392], ["Sb", "1c", 0.5, 0.5, 0]], "relaxed_in": "r²SCAN", "starting_structure": "a calculated one from the Alexandria database"}, "ground_state": {"method": "r²SCAN", "program": "dft", "energy_above_hull_meV_per_atom": 17, "magnetic_order": "none"}, "notes_on_the_results": {"notes": ["By Löwdin's projections, Sb's valence shell holds 1.61 s and 3.55 p electrons, of which the p orbital along the axis of Vzz holds 1.17 electrons, and the two across it 1.19 each on average. These counts move charge from anions to cations, so they compare only between sites with like neighbours, and to about 0.03 electron. In our tests an imbalance of under 0.2 electron followed the gradient poorly. In a few test crystals an s electron was worth about −19 mm/s of shift, and a p electron +1."]}, "run_times": {"this_property": ["r²SCAN single point with electric field gradients (12 atoms, 1,296 k-points): 12 s on 16 vCPUs (AMD EPYC).", "r²SCAN single point with electric field gradients (12 atoms, 600 k-points): 42 s on 4 vCPUs (AMD EPYC).", "r²SCAN single point (12 atoms, 600 k-points): 44 s on 4 vCPUs (AMD EPYC).", "Together these used 8.9 vCPU-minutes."]}}